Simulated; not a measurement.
{"formula": "Pt2GaSe3", "space_group": "P-3m1", "property": "Bader charges", "method": {"name": "r²SCAN+rVV10, with Bader's analysis of the density", "program": "our DFT code", "known_error": "In our tests on over 100 crystals, our DFT code's and VASP's mean charges of an element differed by 0.01 e in the median, and by about 0.3 e at most, in perchlorates, where our DFT code's match a calculation with all the electrons."}, "notes": ["Sites are numbered by element in the order of the structure's list, and are given only where an element's atoms differ by 0.05 e or more.", "A Bader charge is not an oxidation state: in a salt it's usually smaller, and in an alloy it also counts how the atoms share the space.", "Our own script averages the atoms' charges, and gives any maximum of the density on a bond between two like atoms of a non-metal or metalloid to those atoms.", "Electrons between the atoms, as in an electride, count as an atom's unless the density has a maximum there.", "The values leave out spin–orbit coupling."], "values": {"mean_charges_e": {"Pt": -0.11, "Ga": 0.68, "Se": -0.15}, "charges_of_unlike_sites_e": {"Pt1": 0.13, "Pt2": -0.18}, "mean_basin_volumes_Å3": {"Pt": 19.5, "Ga": 16.6, "Se": 21.3}}, "structure": {"cell": {"a": 7.44, "c": 4.988}, "sites": [["Pt", "1a", 0, 0, 0], ["Pt", "3e", 0.5, 0, 0], ["Ga", "2d", "1/3", "2/3", 0.3121], ["Se", "6i", 0.1715, 0.8285, 0.744]], "relaxed_in": "r²SCAN+rVV10", "starting_structure": "a calculated one from the Alexandria database"}, "ground_state": {"method": "r²SCAN+rVV10", "program": "our DFT code", "energy_above_hull_meV_per_atom": 73, "magnetic_order": "none"}, "run_times": {"this_property": ["Our DFT code, r²SCAN+rVV10 single point with Bader charges (12 atoms, 480 k-points): 20 s on 16 vCPUs (Intel Xeon)."]}}